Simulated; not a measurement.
{"formula": "ZrGa3", "space_group": "I4/mmm", "property": "shifts of the vibrations at Γ with pressure", "method": {"name": "harmonic modes at Γ, from force constants by perturbation theory in r²SCAN, in cells with 2% less and more volume, with the shape and atoms relaxed", "program": "The DFT code, with our own scripts for the modes and their slopes", "known_error": "In our only test on a metal, Sb, the slope was nearly twice the measured one, while in 14 insulators without moments, half of 62 measured slopes, all under 10 cm⁻¹ per GPa, were met within 0.4."}, "notes": ["A Grüneisen parameter is −d ln ν/d ln V, and a slope is that times the frequency over the bulk modulus, both at zero pressure and 0 K.", "In our tests, two codes' Grüneisen parameters differed by up to 0.15 for lines above 170 cm⁻¹, and mostly by up to 0.4 for those from 90 to 150, and none under 90 was compared. For a line near 90 cm⁻¹ that pressure softens fast, they were −5.9 and −4.4.", "In our tests on 20 non-magnetic metals in r²SCAN, 1.5 times the k-points along each axis changed the highest line's Grüneisen parameter by 3% or less in 18, and by 10 and 14% in the other two.", "The k-points can move a metal's low modes far: in our tests a denser mesh raised one by half in one metal, and made a large imaginary one real in another."], "caution": "Some of these results are doubtful; see the notes after them.", "values": {"highest_mode_slope_cm-1_per_GPa": 3.8, "highest_mode_gruneisen_parameter": 1.68, "least_gruneisen_parameter_of_modes_from_50_cm-1": 1.5, "modes": [{"frequency_cm-1": 78, "symmetry": "Eu", "allowed_in": "infrared", "gruneisen_parameter": 3.3, "slope_cm-1_per_GPa": 2.4, "kinetic_energy_and_motion": "Ga 93%"}, {"frequency_cm-1": 79, "symmetry": "A2u", "allowed_in": "infrared", "gruneisen_parameter": 2.5, "slope_cm-1_per_GPa": 1.9, "kinetic_energy_and_motion": "Ga 75%, Zr 25%"}, {"frequency_cm-1": 97, "symmetry": "Eg", "allowed_in": "Raman", "gruneisen_parameter": 2.0, "slope_cm-1_per_GPa": 1.8, "kinetic_energy_and_motion": "Ga 54%, Zr 46%"}, {"frequency_cm-1": 111, "symmetry": "A1g", "allowed_in": "Raman", "gruneisen_parameter": 1.5, "slope_cm-1_per_GPa": 1.6, "kinetic_energy_and_motion": "Ga 100%"}, {"frequency_cm-1": 129, "symmetry": "Eu", "allowed_in": "infrared", "gruneisen_parameter": 1.6, "slope_cm-1_per_GPa": 1.9, "kinetic_energy_and_motion": "Ga 86%"}, {"frequency_cm-1": 132, "symmetry": "B1g", "allowed_in": "Raman", "gruneisen_parameter": 2.3, "slope_cm-1_per_GPa": 2.8, "kinetic_energy_and_motion": "Ga 100%"}, {"frequency_cm-1": 151, "symmetry": "Eg", "allowed_in": "Raman", "gruneisen_parameter": 2.2, "slope_cm-1_per_GPa": 3.1, "kinetic_energy_and_motion": "Ga 97%"}, {"frequency_cm-1": 162, "symmetry": "A2u", "allowed_in": "infrared", "gruneisen_parameter": 2.1, "slope_cm-1_per_GPa": 3.1, "kinetic_energy_and_motion": "Ga 96%"}, {"frequency_cm-1": 170, "symmetry": "B2u", "allowed_in": "neither Raman nor infrared", "gruneisen_parameter": 1.51, "slope_cm-1_per_GPa": 2.4, "kinetic_energy_and_motion": "Ga 100%"}, {"frequency_cm-1": 179, "symmetry": "Eu", "allowed_in": "infrared", "gruneisen_parameter": 1.65, "slope_cm-1_per_GPa": 2.7, "kinetic_energy_and_motion": "Ga 99%"}, {"frequency_cm-1": 184, "symmetry": "A1g", "allowed_in": "Raman", "gruneisen_parameter": 1.94, "slope_cm-1_per_GPa": 3.3, "kinetic_energy_and_motion": "Zr 100%"}, {"frequency_cm-1": 229, "symmetry": "A2u", "allowed_in": "infrared", "gruneisen_parameter": 1.8, "slope_cm-1_per_GPa": 3.8, "kinetic_energy_and_motion": "Ga 59%, Zr 41%"}, {"frequency_cm-1": 237, "symmetry": "Eg", "allowed_in": "Raman", "gruneisen_parameter": 1.77, "slope_cm-1_per_GPa": 3.9, "kinetic_energy_and_motion": "Zr 52%, Ga 48%"}, {"frequency_cm-1": 244, "symmetry": "Eu", "allowed_in": "infrared", "gruneisen_parameter": 1.68, "slope_cm-1_per_GPa": 3.8, "kinetic_energy_and_motion": "Ga 52%, Zr 48%"}], "bulk_modulus_GPa": 108, "percent_change_of_axes_for_1_percent_of_volume": {"a": 0.32, "c": 0.36}}, "structure": {"cell": {"a": 3.951, "c": 17.465}, "sites": [["Zr", "4e", 0, 0, 0.1184], ["Ga", "4c", 0, 0.5, 0], ["Ga", "4d", 0, 0.5, 0.25], ["Ga", "4e", 0, 0, 0.3767]], "relaxed_in": "r²SCAN", "starting_structure": "a calculated one from the Materials Project"}, "ground_state": {"method": "r²SCAN", "program": "dft", "energy_above_hull_meV_per_atom": 0, "magnetic_order": "none"}, "notes_on_the_results": {"notes": ["If it's really a metal, free electrons largely hide the infrared lines.", "A separate calculation of its harmonic spectrum, by frozen waves, found no imaginary mode at its own wavevectors."]}, "run_times": {"this_property": ["r²SCAN relaxation in a fixed cell, 5 runs (8 atoms, 675 k-points): from 9 s (1 step) to 31 s (4 steps) on 16 vCPUs (Intel Xeon), summing to 74 s.", "r²SCAN DFPT Γ-point phonons with their ground state, 3 runs (8 atoms, 675 k-points): 8.1 to 19 min each on 16 vCPUs, summing to 46 min.", "Together these used 12 vCPU-hours."]}}